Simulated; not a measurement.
{"formula": "YbRu2P2", "space_group": "I4/mmm", "property": "Raman spectrum", "method": {"name": "harmonic modes at Γ, from force constants by perturbation theory in r²SCAN", "program": "The DFT code, with our own scripts for the modes and their symmetries", "known_error": "In our tests on 8 metals, half of 23 measured Raman lines were met within 2.1%, but three were 13 to 15% off."}, "notes": ["Only a few kinds of bond are examined in naming a mode's motion, so it may also stretch others.", "The lines' areas aren't calculated.", "The k-points can move a metal's low modes far: in our tests a denser mesh raised one by half in one metal, and made a large imaginary one real in another.", "The values leave out spin–orbit coupling.", "The remaining notes are on the crystal's structure and ground state.", "r²SCAN binds trivalent Yb too weakly, by about 0.6 eV for each Yb atom beyond its usual error, and divalent YbCl₂ by 0.4, in our tests against measurement. It also puts Yb's filled 4f levels too high, which narrows the gap of a compound of divalent Yb or closes it."], "caution": "Some of these results are doubtful; see the notes after them.", "values": {"lines_allowed_by_symmetry": 4, "strongest_line_cm-1": null, "strongest_line_percent_of_area": null, "strongest_line_efficiency_1e-9_per_cm_per_sr": null, "total_efficiency_1e-9_per_cm_per_sr": null, "lines": [{"frequency_cm-1": 154, "symmetry": "B1g", "kinetic_energy_and_motion": "Ru 100%"}, {"frequency_cm-1": 231, "symmetry": "Eg", "kinetic_energy_and_motion": "Ru 73%, P 27%"}, {"frequency_cm-1": 358, "symmetry": "Eg", "kinetic_energy_and_motion": "P 73%, Ru 27%; stretches Ru–P"}, {"frequency_cm-1": 402, "symmetry": "A1g", "kinetic_energy_and_motion": "P 100%; stretches P–P and Ru–P"}], "optical_modes_by_where_symmetry_allows_them": {"Raman": "A1g + B1g + 2Eg", "infrared": "2A2u + 2Eu"}}, "structure": {"cell": {"a": 4.031, "c": 9.579}, "sites": [["Yb", "2a", 0, 0, 0], ["Ru", "4d", 0, 0.5, 0.25], ["P", "4e", 0, 0, 0.3719]], "relaxed_in": "r²SCAN", "starting_structure": "a calculated one from the Materials Project"}, "ground_state": {"method": "r²SCAN", "program": "dft", "energy_above_hull_meV_per_atom": 0, "magnetic_order": "none"}, "notes_on_the_results": {"notes": ["In r²SCAN the crystal has no gap, so any laser would be in resonance.", "A separate calculation of its harmonic spectrum, by frozen waves, found no imaginary mode at its own wavevectors.", "The remaining notes are on the crystal's structure and ground state.", "Spin–orbit coupling takes the ground state's density of states at the Fermi level from 0.45 to 0.75 per eV per atom. So large a change may come from a sharp peak, and is then unreliable."]}, "run_times": {"this_property": ["r²SCAN DFPT Γ-point phonons with their ground state (5 atoms, 1,152 k-points): 3.4 min on 16 vCPUs (Intel Xeon)."]}}